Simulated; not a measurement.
{"step": "AlCl3I* → AlCl3* + I*", "face": "θ-CuAl₂(001)", "about": "Part of a network of reactions for the thermal atomic layer deposition of CuAl2 on itself. The slab was cut from the crystal at rev-vdW-DF2's lattice (a = 6.044, c = 4.870 Å), and is 7.1 Å thick, with its lowest 55% of atoms held and Al outermost. In rev-vdW-DF2 it had the lowest surface energy of 29 endings of 9 low-index faces that aren't polar, each in its smallest cell, at chemical potentials midway between those of the film's equilibria with its two neighbouring solids. In rev-vdW-DF2's tests of this slab with Cl, CO and an adatom, a finer k-mesh than the energies' moved an energy of adsorption by up to 0.07 eV (5.8%), a wider cell (where the site was the same) by 0.02 eV (1.8%), and more held layers by 0.10 eV (8.0%), where the percentages are of those energies' mean size. The film is taken to be this form of the crystal, though it may grow in another, or be amorphous.", "method": "Plane-wave PAW DFT in our DFT code. rev-vdW-DF2 made the structures and vibrations, from starts that learned potentials proposed, and r²SCAN+rVV10, optB88-vdW and RPBE are single points on those structures. optB88-vdW is close kin to rev-vdW-DF2, so their agreement shows little, and RPBE has no dispersion, so it binds large fragments too weakly. A star marks what is adsorbed. Each fragment is alone in its cell on a clean face, where a film that grows is crowded and rough. Energies are electronic, with no zero-point energy unless they say so. The slab is Al64Cu24, with its lowest 48 atoms held, in a cell of 1.46 nm² by 25 Å, with a dipole correction. Its k-mesh is 3×3 for structures and 3×3 for energies, which are extrapolated from a Gaussian smearing of 0.2 eV. Each energy had a search for lower electronic states. rev-vdW-DF2's also tested for a magnet, and the other methods have spin only where it found one. Wavenumbers are with the slab held still, so by the reduced mass the stretch of a bond to one of its atoms is too low, by up to about half where that atom is much the lighter. Reactants and products are each at their lowest found, and apart, from runs that aren't among those timed here. For a metal complex that any cycle doses, a whole silane, H2, O2, O3 and N2O, that is only among the forms in which it lands from the gas. Atoms count as bonded within 1.22 times the sum of their covalent radii plus 0.1 Å, and hollows of different stacking aren't told apart.", "search": "The learned potential PET-MAD began 18 scans and 40 guesses with the bonds half made, and refined the lowest, which it also tried at 24 other places. Another learned potential climbed from 32 copies of the lowest tops. DFT tried 4 of the lowest paths, and a lower one may exist. Moves between sites and conformers are taken to be faster than the step. One calculator jumped between all these structures, which is the likely cause of any warning on its trajectory's energy.", "known_errors": ["Against 15 barriers of small molecules on Ru, Rh, Ir and NiAl, derived from measurements (three are those of functionals that match molecular beams, one of them RPBE), the mean absolute error was 0.41 eV (46% of the mean size) in rev-vdW-DF2, 0.50 (55%) in r²SCAN+rVV10, 0.35 (39%) in optB88-vdW and 0.16 (18%) in RPBE. On average rev-vdW-DF2 put the 7 from the gas 0.56 eV (77%) too low, the 5 splittings on the surface 0.29 eV (31%) too low and the 3 recombinations 0.28 eV (22%) too high. In rev-vdW-DF2, 29 differences between them of over 0.2 eV (0.87 on average) were 58% off, and 86% had the right sign. So rev-vdW-DF2 missed our pass mark (0.2 eV and 25%, with differences under 50% off and 85% right in sign). RPBE met it. Trends between faces are barely tested. No measured case had a halogen, a precursor or a large ligand, or was on Mo or a silicide.", "In all 26 whole reactions that were checked against tabulated enthalpies (of metal halides, carbonyls and RuO₄), all four methods put the way from the gaseous precursor to the film too far uphill, by a mean 1.6 to 1.9 eV a molecule (47% to 57% of the mean size). Their spread doesn't show this error, and how it's shared among the steps is unknown.", "A random 162 steps were searched again on PET-MAD alone, about three times as hard and from another seed. In rev-vdW-DF2 its top was over 0.1 eV lower (about 14% of a typical barrier) in 24, and that much higher in 11. Only 10 of the lower ones were converged saddles that lead to the products, and those were at most 0.5 eV lower.", "As a test of the program alone, VASP made r²SCAN+rVV10 single points on the same structures for 1099 steps of smaller fragments without spin. Its barriers differed from our DFT code's by a mean 0.004 eV (0.6% of their mean size), and by at most 0.03."], "outcome": "The top is a saddle that was converged on DFT's forces, with a negative curvature along its mode. DFT relaxations from its two sides gave the structures before and after it. Those could stop at 0.05 eV/Å, so either may be a shelf and no true minimum.", "top_above_the_reactants_eV": {"rev-vdW-DF2": 0.01, "r²SCAN+rVV10": -0.01, "optB88-vdW": 0.01, "RPBE": 0.01, "range": "0.02 eV, of values near zero (0.02 eV without RPBE)"}, "reaction_energy_eV": {"rev-vdW-DF2": -0.17, "r²SCAN+rVV10": -0.23, "optB88-vdW": -0.17, "RPBE": -0.28, "range": "0.11 eV, 52% of their mean size (0.06 eV without RPBE)", "signs": "agree"}, "rates": {"about": "By transition-state theory, at kT/h over the highest in free energy of the top and the two sides, with no tunnelling, diffusion or count of equivalent paths. Where two fragments meet, a constant is per site, and is to be multiplied by both coverages. The adsorbate's atoms vibrate harmonically on a rigid slab, with imaginary modes and those under 50 cm⁻¹ raised to that, which understates the entropy of what is loosely bound.", "°C": [200, 300, 400], "forward": {"rev-vdW-DF2_zero_point_change_to_the_top_eV": 0.0, "rev-vdW-DF2_prefactor_over_the_top_at_300_°C_per_s": "1.5e+12", "log10_rate_constant_per_s": {"rev-vdW-DF2": [12.1, 12.1, 12.1], "r²SCAN+rVV10": [12.3, 12.2, 12.2], "optB88-vdW": [12.1, 12.1, 12.1], "RPBE": [12.1, 12.1, 12.1], "range": [0.2, 0.1, 0.1], "range_without_RPBE": [0.2, 0.1, 0.1]}}, "backward": {"rev-vdW-DF2_zero_point_change_to_the_top_eV": 0.0, "rev-vdW-DF2_prefactor_over_the_top_at_300_°C_per_s": "8.2e+11", "log10_rate_constant_per_s": {"rev-vdW-DF2": [10.0, 10.3, 10.6], "r²SCAN+rVV10": [9.6, 10.0, 10.3], "optB88-vdW": [10.1, 10.4, 10.6], "RPBE": [8.9, 9.4, 9.8], "range": [1.2, 1.0, 0.8], "range_without_RPBE": [0.5, 0.4, 0.3]}}}, "in_rev-vdW-DF2": {"apart": {"AlCl3I*": "Al to 2 Al; Cl to 1 Al (×2); I to 1 Al", "AlCl3*": "Al to 1 Al; Cl to 1 Al (×2)", "I*": "I to 2 Al"}, "along_the_path": {"before": {"eV_against_the_top_on_the_structures_mesh": -0.01, "parting_Al1–I5_Å": 3.06, "bonded": "Al to 2 Al; Cl to 1 Al (×2); I to 1 Al"}, "top": {"eV_against_the_top_on_the_structures_mesh": 0.0, "parting_Al1–I5_Å": 3.4, "bonded": "Al to 1 Al; Cl to 1 Al (×2); I to 1 Al"}, "after": {"eV_against_the_top_on_the_structures_mesh": -0.07, "parting_Al1–I5_Å": 4.09, "bonded": "Al to 1 Al; Cl to 1 Al (×2); I to 2 Al"}}, "at_the_top": {"bonds_to_the_slab_Å": {"Al1–Al(s)": [2.6], "Cl3–Al(s)": [2.34], "Cl4–Al(s)": [2.4], "I5–Al(s)": [2.67]}, "own_bonds_Å": {"Al1–Cl2": 2.12, "Al1–Cl3": 2.35, "Al1–Cl4": 2.32}, "bader_charge_e": "not given, as its basins were doubtful", "work_function_eV": {"clean": 4.06, "with_it": 4.86}, "largest_move_of_a_slab_atom_Å": 0.22, "wavenumbers_cm-1": "14i 29 44 59 69 86 103 119 137 160 178 223 278 318 506", "structure_Å": "Al1 0.00 0.00 2.56; Cl2 0.68 0.47 4.52; Cl3 -1.90 1.38 2.49; Cl4 -1.28 -1.93 2.54; I5 2.57 -2.22 2.66; Al(s) 0.82 0.37 0.12; Al(s) -2.28 1.44 0.18; Al(s) -1.24 -1.70 0.15; Al(s) 1.87 -2.71 0.13"}}, "run_times": ["a search for a fragment's poses with the learned potential PET-MAD (93 atoms): 529 s on 16 vCPUs (AMD EPYC).", "a search for a step's saddles with the learned potential PET-MAD (93 atoms): 579 s on 16 vCPUs (AMD EPYC).", "rev-vdW-DF2 search for a saddle and its ends in our DFT code, with the learned potential PET-MAD choosing the steps, 2 runs (93 atoms): 573 to 1,189 s each on 16 vCPUs (AMD EPYC).", "rev-vdW-DF2 relaxation of a slab in our DFT code (88 atoms): 45 s on 16 vCPUs (AMD EPYC).", "rev-vdW-DF2 single point on a slab in our DFT code, with a search for lower electronic states, 3 runs (88 to 93 atoms): 29 to 349 s each on 16 vCPUs (AMD EPYC).", "r²SCAN+rVV10 single point on a slab in our DFT code, with a search for lower electronic states, 2 runs (88 to 93 atoms): 112 to 202 s each on 16 vCPUs (AMD EPYC).", "optB88-vdW single point on a slab in our DFT code, with a search for lower electronic states, 2 runs (88 to 93 atoms): 32 to 58 s each on 16 vCPUs (AMD EPYC).", "RPBE single point on a slab in our DFT code, with a search for lower electronic states, 2 runs (88 to 93 atoms): 34 to 52 s each on 16 vCPUs (AMD EPYC).", "searches for saddles and their ends with a learned potential, and not DFT (93 atoms): 18 s on one shared H100.", "rev-vdW-DF2 force constants of an adsorbate by finite differences in our DFT code (93 atoms): 992 s on 16 vCPUs (AMD EPYC)."]}